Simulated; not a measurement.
{"property": "capture of carriers at a defect's level", "host": "wurtzite GaN", "formula": "GaN", "space_group": "P6_3mc", "defect": "Be on a site of Ga next to P on a site of N", "symbol": "Be_Ga–P_N", "level": "(+2/+1)", "series": ["Capture at the levels of Be_Ga–P_N in wurtzite GaN", "Capture at the (+2/+1) level of Be_Ga in wurtzite GaN, alone and with a neighbouring defect", "Capture at the (+2/+1) level of P_N in wurtzite GaN, alone and with a neighbouring defect"], "method": "Every value is calculated by DFT, and not measured, in our plane-wave PAW DFT code. Each is under its method's name: the screened hybrid HSE06; DD-r²SCAN, which is r²SCAN with a share of 1/ε∞ = 0.184 of unscreened exact exchange; the middle-range hybrid HISS; or plain r²SCAN, whose gap is too narrow. The cell has 156 sites, on r²SCAN's lattice, with one mean-value k-point and smooth cutoffs centred on 480 eV (HSE06 and HISS) and 510 eV (DD-r²SCAN and r²SCAN). Each charge's start came from a search of many sites, shapes and spins in r²SCAN and HSE06, on an earlier build. HSE06 relaxed those starts. To find two states that a downhill path joins, one charge's structure is then given the other charge and relaxed. Each method relaxed both states at those spins, and followed each along the line through the minima, with closed shells kept unpolarised. Lower electronic states were searched for at both minima's structures, and not at the other points. The points take a looser SCF tolerance than the default, which moved a test's energy by under 0.2 meV. Where the carrier leaves its orbital on the defect, the difference of the two curves is extended as a straight line. Levels have Kumagai and Oba's correction (Phys. Rev. B 89, 195205), and count from that method's own band edges. The ions beyond the cell are added, as a second vibration that a point charge displaces, to the relaxation energies, Huang–Rhys factors, light, barriers and cross-sections. Cross-sections follow Alkauskas, Yan and Van de Walle (Phys. Rev. B 90, 075202), on each method's anharmonic curves. All take HSE06's electron–phonon coupling with the bands within 26 meV of the edge, uncorrected for the cell's charge, and a point charge's Sommerfeld factor at HSE06's harmonic mean mass. That analysis is by our own code. There is no spin–orbit coupling, dispersion term, vibrational entropy or narrowing of the gap by vibrations.", "lab_check": {"result": "This kind missed most of the marks that were set before it was compared with measurements. Only its levels passed. The figures are HSE06's, mostly for Si, Ge and GaN, and no gate oxide or silicon nitride was checked.", "levels": "Passed in HSE06 and DD-r²SCAN, and missed in the other two. 55 of 57 were found, and missed by 0.13 eV on average (10% of the gap), and by up to 0.67. DD-r²SCAN's missed by 0.13, HISS's by 0.18 and r²SCAN's by 0.28. Differences within a host missed by 0.14 eV, which is 90% of their mean size, though those over 0.2 eV had the right sign in 93% of pairs. The only three in oxides (Ga₂O₃ and ZnO) were all about 0.4 eV too shallow (34 to 71% of their depth). HSE06's gaps of GaN and AlN are 8% too narrow, and the other hybrids' 5 to 16% too wide. Oxides' gaps may be further off.", "relaxation_energies": "Missed. 20 were too large by 0.17 eV on average (53% of the measured mean), as an offset and not a factor, and the other hybrids' were larger still. In GaN about 0.07 eV of that comes from how the measured ones are defined. Changes within a host were good to 28%, and those over 0.1 eV had the right sign in 96% of pairs. Ten phonon energies were 37% too low, largely as they leave out the ions beyond the cell.", "light": "Missed. All 16 energies were too low, by 0.45 eV on average (17%; DD-r²SCAN's missed by 12% and HISS's by 11%) and by up to 1.3 in ZnO, though changes over 0.2 eV within a host all had the right sign. Ten widths in GaN were within 11% on average, but their order was unreliable.", "cross_sections": "Missed badly. 30 of 44 got a value. The 16 that release under three times their relaxation energy were off by a median factor of 10, and by up to 10⁵. The other 14 were off by a median factor of about 6,000, and by up to 10¹⁰ or more, nearly all too low, as were all 7 at attractive centres.", "barriers": "Missed. The cross-sections' own had a value for only 11, which missed by 0.02 eV on average, or as much as their size. Of the 16 classical barriers on the curves, 8 were under 0.1 eV, and the rest were 0.12 to 2.3 eV. So a high barrier or a small cross-section here doesn't show that the real capture is slow."}, "known_error": "A random sample, of 69 levels of 25 defects, was repeated in HSE06 in a cell about twice as large, at one k-point. In gaps over 2 eV the levels moved by 0.3% of the gap on average, the relaxation energies by 1.5% of their mean and the barriers by 5% of theirs. In narrower gaps those were 1.3%, 7% and 27%, the last mostly in a few cases. Cross-sections typically moved under twofold, but at worst by over 10⁵ (in Ge). By the later, fuller set of those repeats, about one in nine distances between the minima, and one in seven Huang–Rhys factors, moved by 10% or more. Searching 26 crossings in all coordinates changed their barriers by about 20% of their mean, and lowered 5 by over 0.1 eV. In a small cell, VASP's HSE06 repeated 172 sums of the two relaxation energies to 0.3% of their mean in the wider gaps, and to 0.5% in the narrower. In one more it ended in another electronic state, and was 55% higher. A barrier that rests on an extended curve is rough. Searching 61 defects again, with three times the random moves, found a lower state at 7 of their 183 stable charges (4%).", "definitions": "Q is the mass-weighted distance along the straight line from the higher charge's minimum (x = 0) to the lower's (x = 1). A charge's relaxation energy is its energy at the other's structure above its own minimum. Its phonon energy is from the cell's curvature along Q about that minimum, and its Huang–Rhys factor counts the phonons in its relaxation. A barrier on the curves is the least classical energy at which the two states meet, with the carrier at its band's edge. Tunnelling or a crossing off the line can make a real activation energy far lower, and a repulsive centre's field adds to it. Marcus's is (released − λ)²/4λ, for the mean relaxation energy λ, where the two are within twofold. A capture is inverted if it releases more than the final charge's relaxation energy. Light's energies are vertical ones, between the level and that band's edge. They're given where they lie in the gap and both charges keep the carrier on the defect, and don't show that it glows. A width is at half height, for a Gaussian. It takes one vibration along the line for all those in the cell, and so is narrower than they would give wherever soft and stiff ones both take part. A cross-section is for direct capture by many phonons alone, into one final structure, and is the coefficient over √(3kT/m), with the density-of-states mass. It leaves out capture through excited or hydrogen-like states, other vibrations, Auger capture and light, so a real one can be far larger. The carrier is taken to be in its band, though many oxides trap holes by themselves. A host's atom between the sites, with an empty site beside it, has sometimes just swung aside by about 1 Å, with its bonds whole. A small v is a vacancy.", "notes_with_values_in_HSE06_unless_they_name_another_method": ["Some of these results are doubtful; see the notes after them."], "band_gap_eV": {"HSE06": 3.21, "DD-r²SCAN": 3.69, "HISS": 4.06, "r²SCAN": 2.36}, "level_above_valence_band_eV": {"HSE06": 0.28, "DD-r²SCAN": 0.52, "HISS": 0.63, "r²SCAN": -0.19}, "distance_between_the_minima_u½Å": {"HSE06": 2.34, "DD-r²SCAN": 2.42, "HISS": 2.65, "r²SCAN": 2.02}, "longest_move_of_an_atom_Å": {"HSE06": 0.19, "DD-r²SCAN": 0.2, "HISS": 0.23, "r²SCAN": 0.16}, "part_of_each_relaxation_energy_from_ions_beyond_the_cell_eV": 0.14, "states": [{"charge": 2, "net_spin_μB": 1, "structure_in_HSE06": "One Be lies 0.60 Å from a 4-fold site of Ga, with 3 N at 1.65 to 1.79 Å and 1 P at 2.17 Å. One P lies 0.73 Å from a 4-fold site of N, with 1 N at 1.74 Å, 1 Be at 2.17 Å and 2 Ga at 2.28 to 2.30 Å. Those two atoms are 2.17 Å apart. Of the host's other atoms, these have drawn apart: Ga–N from 1.95 to 2.95 Å.", "relaxation_is_a_rough_one_from_an_extended_curve_in": "r²SCAN", "relaxation_energy_eV": {"HSE06": 0.62, "DD-r²SCAN": 0.66, "HISS": 0.77, "r²SCAN": 0.51}, "phonon_energy_meV": {"HSE06": 28, "DD-r²SCAN": 28, "HISS": 28, "r²SCAN": 28}, "Huang_Rhys_factor": {"HSE06": 18.0, "DD-r²SCAN": 20.0, "HISS": 24.0, "r²SCAN": 15.0}}, {"charge": 1, "net_spin_μB": 0, "structure_in_HSE06": "One Be lies 0.54 Å from a 4-fold site of Ga, with 3 N at 1.68 to 1.73 Å and 1 P at 2.14 Å. One P lies 0.56 Å from a 4-fold site of N, with 1 N at 1.86 Å, 1 Be at 2.14 Å and 3 Ga at 2.24 to 2.53 Å. Those two atoms are 2.14 Å apart. Of the host's other atoms, these have drawn apart: Ga–N from 1.95 to 2.93 Å.", "relaxation_energy_eV": {"HSE06": 0.74, "DD-r²SCAN": 0.78, "HISS": 0.86, "r²SCAN": 0.62}, "phonon_energy_meV": {"HSE06": 32, "DD-r²SCAN": 32, "HISS": 31, "r²SCAN": 32}, "Huang_Rhys_factor": {"HSE06": 20.0, "DD-r²SCAN": 22.0, "HISS": 25.0, "r²SCAN": 16.0}}], "electron_capture": {"reaction": "Be_Ga–P_N(+2) + e⁻ → Be_Ga–P_N(+1)", "centre": "attractive", "energy_released_eV": {"HSE06": 2.93, "DD-r²SCAN": 3.17, "HISS": 3.43, "r²SCAN": 2.55}, "Marcus's_barrier_eV": {"HSE06": 1.88, "DD-r²SCAN": 2.11, "HISS": 2.09, "r²SCAN": 1.75}, "emitted_light_eV": {"HSE06": 2.2, "DD-r²SCAN": 2.39, "HISS": 2.57, "r²SCAN": 1.93}, "its_width_at_0_K_eV": {"HSE06": 0.42, "DD-r²SCAN": 0.42, "HISS": 0.43, "r²SCAN": 0.4}, "doubts_on_the_cross_section": "In HSE06 the capture releases over three times its relaxation energy, where one vibration gives far too little, and other routes usually take over. The coupling along the line is very weak, as it is where symmetry forbids it, so other vibrations, or a band just past the edge, may carry the capture. An attractive centre often captures much faster through its hydrogen-like states.", "direct_multiphonon_cross_section_at_300_K_cm²": {"HSE06": "under 1e-24", "DD-r²SCAN": "under 1e-24", "HISS": "under 1e-24", "r²SCAN": "under 1e-24"}, "in_HSE06": {"coupling_eV_per_u½Å": 0.0004, "coupling_taken_at": "Be_Ga–P_N(+1)", "Sommerfeld_factor_at_300_K": 15.0}}, "hole_capture": {"reaction": "Be_Ga–P_N(+1) + h⁺ → Be_Ga–P_N(+2)", "centre": "repulsive", "energy_released_eV": {"HSE06": 0.28, "DD-r²SCAN": 0.52, "HISS": 0.63, "r²SCAN": -0.19}, "barrier_on_the_curves_eV": {"HSE06": 0.06, "DD-r²SCAN": 0.01, "HISS": 0.01}, "Marcus's_barrier_eV": {"HSE06": 0.06, "DD-r²SCAN": 0.01, "HISS": 0.01, "r²SCAN": 0.25}, "absorbed_light_that_frees_the_carrier_eV": {"HSE06": 1.02, "DD-r²SCAN": 1.3, "HISS": 1.49, "r²SCAN": 0.44}, "direct_multiphonon_cross_section_at_300_K_cm²": {"HSE06": 1.7e-17, "DD-r²SCAN": 1.2e-16, "HISS": 1.4e-16, "r²SCAN": 1.7e-21}, "its_range_among_the_hybrids_in_decades": 0.9, "in_HSE06": {"coupling_eV_per_u½Å": 0.038, "coupling_taken_at": "Be_Ga–P_N(+2)", "Sommerfeld_factor_at_300_K": 0.0056, "coefficient_at_300_K_cm³_per_s": 1.8e-10, "cross_section_cm²": {"150 K": 2.2e-18, "450 K": 4.6e-17}, "its_activation_energy_near_300_K_eV": 0.07}}, "agreement_between_methods": {"the_level_lies": {"in the gap's lower half": "HSE06, DD-r²SCAN and HISS", "outside the gap": "r²SCAN"}, "the_lower_barrier_on_the_curves_is": {"the hole's": "HSE06, DD-r²SCAN, HISS and r²SCAN"}, "the_electron's_capture_is": {"inverted": "HSE06, DD-r²SCAN, HISS and r²SCAN"}, "the_hole's_capture_is": {"not inverted": "HSE06, DD-r²SCAN, HISS and r²SCAN"}, "range_of_λ_among_the_hybrids_as_percent_of_its_mean": 19}, "atoms_in_HSE06": {"orbital_that_takes_the_carrier": "By Löwdin's projections at x = 0.5 and one k-point, which can make like atoms differ, it has 44% on P1 (mostly p), 6% on N4 (mostly p), 6% on N3 (mostly p) and 5% on Ga3 (mostly p), and 5% on the half of the atoms that is furthest from the defect.", "bonds_and_near_distances_that_change_most_Å_from_+2_to_+1": ["Ga3–P1 2.875 → 2.526", "N3–P1 1.737 → 1.857", "N3–Be1 1.794 → 1.730", "N5–Ga3 1.890 → 1.947", "Ga2–P1 2.297 → 2.250", "Ga1–P1 2.282 → 2.242"], "columns": "atom | place at x = 0, in Å from the defect's middle | move to x = 1, in Å | moments at x = 0 and 1, in μB | Bader charges likewise", "nearest_atoms": ["Be1 | 0.60 0.74 0.52 | -0.07 -0.03 -0.01 | 0.04 0.00 | 1.70 1.69", "P1 | -0.60 -0.74 -0.52 | -0.15 0.06 0.03 | 0.42 0.00 | 0.14 -0.35", "N2 | 0.32 0.39 2.11 | 0.00 0.01 0.03 | 0.04 0.00 | -1.85 -1.85", "N3 | 1.13 -0.67 -0.47 | -0.03 0.04 0.03 | 0.08 0.00 | -1.92 -1.82", "Ga1 | -1.31 -2.72 0.36 | 0.01 0.02 -0.05 | 0.03 0.00 | 1.53 1.51", "Ga2 | -1.30 -0.55 -2.70 | 0.00 -0.05 0.03 | 0.03 0.00 | 1.55 1.53", "Ga3 | -3.08 0.46 0.32 | 0.19 -0.03 -0.02 | 0.04 0.00 | 1.59 1.56", "N4 | -1.31 -2.46 -3.06 | -0.01 -0.04 -0.04 | 0.06 0.00 | -1.66 -1.68", "N5 | -4.46 -0.61 -0.43 | 0.06 0.01 0.01 | 0.00 0.00 | -1.66 -1.66"]}, "curves_in_HSE06": {"columns": "x | Q in u½Å | the cell's energy in eV above its own minimum, of Be_Ga–P_N(+2) | of Be_Ga–P_N(+1). Brackets mark a point that the curve leaves out, as one charge's electrons are changing their state there or before it, and a dash one that wasn't obtained.", "points": ["-2.07 | -4.83 | 2.622 | 5.397", "-1.56 | -3.64 | 1.418 | 3.731", "-1.05 | -2.45 | 0.617 | 2.401", "-0.53 | -1.24 | 0.150 | 1.351", "0.00 | 0.00 | 0.000 | 0.592", "0.25 | 0.58 | 0.032 | 0.338", "0.50 | 1.17 | 0.124 | 0.154", "0.75 | 1.75 | 0.274 | 0.039", "1.00 | 2.34 | 0.475 | 0.000", "1.47 | 3.44 | (0.896) | 0.158", "1.91 | 4.46 | – | 0.637", "2.31 | 5.38 | – | 1.448", "2.67 | 6.24 | – | 2.662"]}, "host_crystal": {"primitive_cell_Å": ["3.1839 0.0000 0.0000", "-1.5920 2.7574 0.0000", "0.0000 0.0000 5.1846"], "supercell_matrix": [[3, -1, 1], [-2, -3, 2], [1, -2, -2]], "nearest_image_Å": 12.6, "means_over_directions_in_r²SCAN": {"optical_permittivity": 5.43, "static_permittivity": 9.95, "mean_longitudinal_optical_phonon_meV": 91}, "masses_of_one_band_and_valley_in_HSE06": {"electron": {"density_of_states": 0.2, "harmonic_mean": 0.2}, "hole": {"density_of_states": 1.4, "harmonic_mean": 0.51}}}, "notes_on_the_results": {"notes_with_values_in_HSE06_unless_they_name_another_method": ["Be_Ga–P_N(+2) is never the lowest charge (a negative U), by at least 0.12 eV: +5 and +1 are equal at 0.40 eV from the valence band's edge.", "In r²SCAN the level lies outside the gap, so one of the two charges would give up its carrier to a band."]}, "run_times": ["HSE06 relaxation and search for lower electronic states in our DFT code, 3 runs (156 atoms): 20 to 37 s each on one H100.", "HSE06 in our DFT code: both charges' relaxations, the points of both curves, and the searches for lower electronic states (156 atoms): 168 s on one H100.", "HSE06 relaxation of the perfect supercell, and band edges in the primitive cell, in our DFT code (156 atoms): 19 s on one H200.", "HSE06 electron–phonon couplings with the band edges in our DFT code (156 atoms): 128 s on one H100.", "DD-r²SCAN in our DFT code: both charges' relaxations, the points of both curves, and the searches for lower electronic states (156 atoms): 199 s on one H100.", "DD-r²SCAN relaxation of the perfect supercell, and band edges in the primitive cell, in our DFT code (156 atoms): 17 s on one H200.", "HISS in our DFT code: both charges' relaxations, the points of both curves, and the searches for lower electronic states (156 atoms): 293 s on one H100.", "HISS relaxation of the perfect supercell, and band edges in the primitive cell, in our DFT code (156 atoms): 28 s on one H200.", "r²SCAN in our DFT code: both charges' relaxations, the points of both curves, and the searches for lower electronic states (156 atoms): 821 s on 32 vCPUs (Intel Xeon 6975P-C).", "r²SCAN relaxation of the perfect supercell, and band edges in the primitive cell, in our DFT code (156 atoms): 12 s on one H200."]}